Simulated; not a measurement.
{"formula": "Er3Al2", "space_group": "P4_2/mnm", "property": "plasma frequency and Fermi velocity", "method": {"name": "r²SCAN", "program": "Our DFT code and BoltzTraP2 26.3.1", "known_error": "In our tests on 28 metals, its plasma frequencies missed the measured ones by 13% in the median and were mostly too high, most of all in the magnets Fe and FeSn, at 1.7 and 2.6 times the measured."}, "notes": ["BoltzTraP2 interpolated the bands from 1305 irreducible k-points. The sums over the Fermi surface are at 300 K, without spin–orbit coupling, averaged over magnetic domains. The plasma frequency is Drude's, unscreened. All electrons are taken to have one mean free path λ, which isn't calculated. Correlations that make electrons heavier are left out.", "These are the figures of the magnetic order that is given, and can change much with that order.", "The remaining notes are on the crystal's structure and ground state.", "Er is calculated as trivalent, with its 4f electrons held in the core, so their moment and levels are left out. Its PAW file is pslibrary's, regenerated with an added f projector that was set by agreement with VASP."], "caution": "The crystal's structure or ground state is in some doubt; see the notes after the results.", "values": {"plasma_frequency_eV": 1.2, "rms_fermi_velocity_1e5_m_per_s": 1.5, "resistivity_times_mean_free_path_1e-16_ohm_m2": 56.6, "lowest_plasma_frequency_eV": 1.19, "highest_plasma_frequency_eV": 1.2, "resistivity_times_mean_free_path_along_best_axis_1e-16_ohm_m2": 55.8, "resistivity_times_mean_free_path_along_worst_axis_1e-16_ohm_m2": 58.1}, "structure": {"cell": {"a": 8.119, "c": 7.536}, "sites": [["Er", "4d", 0, 0.5, 0.25], ["Er", "4f", 0.1515, 0.1515, 0], ["Er", "4g", 0.2986, 0.7014, 0], ["Al", "8j", 0.381, 0.381, 0.1976]], "relaxed_in": "r²SCAN", "starting_structure": "a calculated one from the Materials Project"}, "ground_state": {"method": "r²SCAN", "program": "our DFT code", "energy_above_hull_meV_per_atom": 12, "magnetic_order_without_4f_moments": "antiferromagnetic"}, "notes_on_the_results": {"notes": ["The plasma frequency is 1.19 eV in the ab plane and 1.20 along c, with a root mean square of 1.20. On their own k-mesh, these sums have 0.60 states per eV and atom at the Fermi level.", "The resistivity times λ is 55.8 × 10⁻¹⁶ Ω m² in the ab plane and 58.1 along c, with a harmonic mean of 56.6.", "The remaining notes are on the crystal's structure and ground state.", "Learned potentials relaxed some other structures of this formula and put them higher, and DFT didn't calculate them, so one may still be lower.", "Only some starts reach its moments, and DFT often gives such a metal moments that the real one lacks, so this one's may not be real."]}, "run_times": {"this_property": ["Our DFT code, r²SCAN single point with band energies, 10 runs (20 atoms, 180 k-points, spin-polarised): from 2.5 min (bands at 36 k-points) to 6.4 min (bands at 652 k-points) on 16 vCPUs (AMD EPYC), summing to 40 min.", "BoltzTraP2, band interpolation and Boltzmann transport, 5 runs (20 atoms, 22 bands): from 4 s (36 irreducible k-points) to 17 s (1,305 irreducible k-points) on 4 vCPUs (AMD EPYC), summing to 38 s.", "Together these used 11 vCPU-hours."]}}